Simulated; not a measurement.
{"formula": "ZnMn3O6", "space_group": "P2_1/c", "property": "band gap", "method": {"name": "HSE06, without phonons or spin–orbit coupling", "program": "dft", "known_error": "In our tests on 44 magnetic insulators of 3d metals, HSE06 missed the measured gap, mostly an edge of absorption, by 0.7 eV on average, and was usually too wide."}, "notes": ["Whether the gap is direct is judged in the zone of the magnetic cell, which is twice as large as the crystal's primitive cell and folds its bands.", "The remaining notes are on the crystal's structure and ground state.", "r²SCAN+U can choose the wrong magnetic order, or give one to a crystal that really has none."], "caution": "The crystal's structure or ground state is in some doubt; see the notes after the results.", "values": {"band_gap_eV": 2.47, "gap_type": "indirect", "least_direct_gap_eV": 2.51, "sizes_of_the_largest_moments_within_atomic_spheres_μB": {"Mn": 3.34}}, "structure": {"cell": {"a": 4.879, "b": 5.068, "c": 9.366, "beta": 119.34}, "sites": [["Zn", "2a", 0, 0, 0], ["Mn", "2d", 0.5, 0, 0.5], ["Mn", "4e", 0.2154, 0.047, 0.7044], ["O", "4e", 0.1429, 0.1399, 0.3023], ["O", "4e", 0.2256, 0.6868, 0.0449], ["O", "4e", 0.4339, 0.2703, 0.6237]], "relaxed_in": "r²SCAN+U (U = 1.7 eV on Mn)", "starting_structure": "a calculated one from the Alexandria database"}, "ground_state": {"method": "r²SCAN+U", "program": "dft", "energy_above_hull_meV_per_atom": 90, "band_gap_eV": 1.14, "magnetic_order": "antiferromagnetic"}, "notes_on_the_results": {"notes": ["The remaining notes are on the crystal's structure and ground state.", "The crystal's relaxation moved far from the starting structure."]}, "run_times": {"this_property": ["HSE06 single point with band energies (40 atoms, 24 k-points, bands at 8 k-points, spin-polarised): 72 s on 32 vCPUs (AMD EPYC)."]}}